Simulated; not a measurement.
{"formula": "Ti6VS12", "space_group": "C2/m", "property": "electric field gradients and quadrupole couplings", "method": {"name": "r²SCAN", "program": "dft", "known_error": "In our tests on 74 crystals, none a known magnet or with a U, 83 quadrupole couplings lay typically 10% from the measured ones, but small ones can be far off, and in four salts with nearly degenerate d orbitals Fe's Mössbauer splittings were mostly 1.6 to 3 times too large."}, "notes": ["The gradients are for atoms at rest. Vzz is the tensor's principal value of largest size. A coupling is the size of eQVzz/h, for the isotope's tabulated quadrupole moment Q (Stone, IAEA, INDC(NDS)-0833, 2021). A site's number counts its element's sites in the structure's order.", "The gradients are those of the magnetic state, whose order, uneven filling of the orbitals or slight distortion can give a site a gradient or an asymmetry that the structure's symmetry forbids. Where it makes a site's atoms differ, the largest is given. An NQR line leaves out the hyperfine field of that order, which would split it.", "The remaining notes are on the crystal's structure and ground state.", "Without a U, r²SCAN can turn an insulating sulfide or selenide with moments into a metal, as r²SCAN did GaV₄S₈ in our tests, though most such metals had no gap in HSE06 either.", "r²SCAN can give a metal moments that are too large, or that the real one lacks, and can choose the wrong order."], "caution": "Some of these results are doubtful; see the notes after them.", "structure": {"cell": {"a": 13.096, "b": 10.286, "c": 5.918, "beta": 116.81}, "sites": [["Ti", "4i", 0.2596, 0, 0.269], ["Ti", "8j", 0.2488, 0.3317, 0.2492], ["V", "2a", 0, 0, 0], ["S", "4i", 0.1277, 0, 0.4581], ["S", "4i", 0.3692, 0, 0.0314], ["S", "8j", 0.1265, 0.3317, 0.46], ["S", "8j", 0.1282, 0.165, 0.9648]], "relaxed_in": "r²SCAN", "starting_structure": "a guess, made by putting other elements into another crystal's structure, and relaxing or resizing it with learned potentials"}, "values": {"sites": {"Ti1": {"Vzz_1e21_V_per_m2": -2.5, "asymmetry": 0.01, "isotope": "49Ti", "quadrupole_coupling_size_MHz": 14.9, "highest_NQR_line_MHz": 3.2}, "Ti2": {"Vzz_1e21_V_per_m2": -1.83, "asymmetry": 0.43, "isotope": "49Ti", "quadrupole_coupling_size_MHz": 10.9, "highest_NQR_line_MHz": 2.3}, "V": {"Vzz_1e21_V_per_m2": -0.36, "asymmetry": 0.39, "Vzz_axis": "along b", "isotope": "51V", "quadrupole_coupling_size_MHz": 0.452, "highest_NQR_line_MHz": 0.095}, "S1": {"Vzz_1e21_V_per_m2": 1.69, "asymmetry": 0.08, "isotope": "33S", "quadrupole_coupling_size_MHz": 2.84, "highest_NQR_line_MHz": 1.42}, "S2": {"Vzz_1e21_V_per_m2": -0.61, "asymmetry": 0.76, "isotope": "33S", "quadrupole_coupling_size_MHz": 1.03, "highest_NQR_line_MHz": 0.563}, "S3": {"Vzz_1e21_V_per_m2": -1.62, "asymmetry": 0.4, "isotope": "33S", "quadrupole_coupling_size_MHz": 2.72, "highest_NQR_line_MHz": 1.4}, "S4": {"Vzz_1e21_V_per_m2": 1.54, "asymmetry": 0.83, "isotope": "33S", "quadrupole_coupling_size_MHz": 2.59, "highest_NQR_line_MHz": 1.43}}}, "ground_state": {"method": "r²SCAN", "program": "dft", "energy_above_hull_meV_per_atom": 2, "magnetic_order": "antiferromagnetic"}, "notes_on_the_results": {"notes": ["By Löwdin's projections, V's d orbitals hold 3.76 electrons, and dxy + dx²−y² − (dxz + dyz)/2 − dz² is −0.04, with z along the axis of Vzz. These counts move charge from anions to cations, so they compare only between sites with like neighbours, and to about 0.03 electron. A positive imbalance makes Vzz more positive, but uneven p orbitals, which aren't counted, often outweigh it.", "At Ti1, Ti2, S1, S2, S3 and S4, a coarser mesh of k-points may change the gradient by up to a quarter, or by 0.04 × 10²¹ V/m² where it is small.", "Where the asymmetry is near 1, Vzz's sign and axis say little."]}, "run_times": {"this_property": ["r²SCAN single point with electric field gradients, 2 runs (38 atoms, spin-polarised): 55 s (80 k-points) and 97 s (180 k-points) on 16 vCPUs (AMD EPYC).", "r²SCAN single point (38 atoms, 363 k-points, spin-polarised): 4.5 min on 16 vCPUs (AMD EPYC).", "Together these used 1.9 vCPU-hours."]}}